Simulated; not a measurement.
{"formula": "Sc5Ir4Ag", "space_group": "P4/mmm", "property": "Mössbauer parameters", "of": {"nucleus": "193Ir"}, "method": {"name": "r²SCAN", "program": "dft", "known_error": "These runs use's own PAW data, which differ from the ground state's."}, "notes": ["Spin–orbit coupling is left out, which can move the gradients at and beside Ir. In our tests it moved some heavy elements' by next to nothing, and Bi's in Bi₂Se₃ by over half."], "caution": "Some of these results are doubtful; see the notes after them.", "structure": {"cell": {"a": 3.179, "c": 17.065}, "sites": [["Sc", "1a", 0, 0, 0], ["Sc", "2g", 0, 0, 0.1916], ["Sc", "2g", 0, 0, 0.3843], ["Ir", "2h", 0.5, 0.5, 0.0963], ["Ir", "2h", 0.5, 0.5, 0.2906], ["Ag", "1d", 0.5, 0.5, 0.5]], "relaxed_in": "r²SCAN", "starting_structure": "a calculated one from the Open Quantum Materials Database"}, "values": {"sites": {"Ir1": {"isomer_shift_mm_per_s": 1.2, "quadrupole_splitting_mm_per_s": 0.65, "Vzz_1e21_V_per_m2": 4.23, "asymmetry": 0, "Vzz_axis": "along c"}, "Ir2": {"isomer_shift_mm_per_s": 1.32, "quadrupole_splitting_mm_per_s": 0.31, "Vzz_1e21_V_per_m2": 2.02, "asymmetry": 0, "Vzz_axis": "along c"}}, "mean_isomer_shift_mm_per_s": 1.26}, "ground_state": {"method": "r²SCAN", "program": "dft", "energy_above_hull_meV_per_atom": 0, "magnetic_order": "none"}, "notes_on_the_results": {"notes": ["The parameters are for atoms at rest. Velocities are for the γ ray of 73 keV. The splitting has the sign of eQVzz, for the ground level's tabulated quadrupole moment Q of +751 mb (Stone, IAEA, INDC(NDS)-0833, 2021). A site's number counts its element's sites in the structure's order.", "At Ir1, a coarser mesh of k-points changes the quadrupole splitting by 0.05 mm/s.", "At Ir2, a coarser mesh of k-points changes the quadrupole splitting by 0.03 mm/s.", "By Löwdin's projections in the DFT code, Ir1's d orbitals hold 8.12 electrons, and dxy + dx²−y² − (dxz + dyz)/2 − dz² is −0.04, with z along the axis of Vzz; Ir2's d orbitals hold 8.11 electrons, and dxy + dx²−y² − (dxz + dyz)/2 − dz² is −0.06, with z along the axis of Vzz. These counts move charge from anions to cations, so they compare only between sites with like neighbours, and to about 0.03 electron. A positive imbalance makes Vzz more positive, but uneven p orbitals, which aren't counted, often outweigh it.", "The isomer shift is against Ir metal, from the density at the nucleus by a straight line that is fitted to the measured shifts of 7 sites. So few sites make the known error itself unsure, and five of them are complex ions, which we calculated in salts of our own choice."]}, "run_times": {"this_property": ["r²SCAN single point with electric field gradients (10 atoms, 2,352 k-points): 69 s on 4 vCPUs (Intel Xeon).", "r²SCAN single point with electric field gradients on a coarser k-mesh as a check (10 atoms, 1,176 k-points): 60 s on 4 vCPUs (Intel Xeon).", "r²SCAN single point (10 atoms, 484 k-points): 22 s on 4 vCPUs (AMD EPYC).", "Together these used 10 vCPU-minutes."]}}